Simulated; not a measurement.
{"formula": "Cr5S4", "space_group": "I4/m", "property": "relaxed structure and formation energy", "method": {"name": "r²SCAN", "program": "dft", "known_error": "On magnetic metals in our tests, it missed measured formation enthalpies by 0.08 eV per atom and volumes by 2% on average. Its competing phases and elements may have used any of our builds. Put on one zero, their energies agreed within 0.13 meV per atom in nine of ten, but about one magnetic run in fifty ended in another state."}, "notes": ["A learned potential took the relaxation's first steps, and DFT finished it. No distortion of lower symmetry was looked for, except any that an order of spins or orbitals brings, so the crystal may be unstable against one.", "The hull is built from a list of measured and predicted phases of these elements, in the same method. Most of those were relaxed by a learned potential and then loosely by DFT, which in a few left the potential's cell as it was.", "In our tests the cohesive energies of 22 transition metals missed by 0.4 eV per atom on average, and a compound carries its elements' errors in proportion.", "The states at the Fermi level are averaged over about 0.1 eV.", "A label such as Cr1 counts that element's sites, in the structure's order.", "The formation energy is relative to antiferromagnetic bcc Cr and orthorhombic S₈.", "Our list of phases has no other structure of this formula, so none was compared.", "r²SCAN can give a metal moments that are too large, or that the real one lacks, and can choose the wrong order.", "r²SCAN's large moments on Cr made several metals' volumes over 5% too large in our tests.", "r²SCAN puts the magnetic metals Cr, Fe and Co too low in energy beside many of their compounds, so this crystal's energy above the hull may be too high."], "structure": {"cell": {"a": 9.192, "c": 3.505}, "sites": [["Cr", "2a", 0, 0, 0], ["Cr", "8h", 0.2954, 0.3795, 0], ["S", "8h", 0.0627, 0.2548, 0]], "relaxed_in": "r²SCAN", "before_relaxation": {"source": "a calculated one from the Open Quantum Materials Database", "space_group": "I4/m", "cell": {"a": 8.526, "c": 3.309}, "sites": [["Cr", "2a", 0, 0, 0], ["Cr", "8h", 0.3019, 0.3841, 0], ["S", "8h", 0.0599, 0.2698, 0]]}}, "values": {"formation_energy_eV_per_atom": -0.73, "energy_above_hull_meV_per_atom": 65, "cohesive_energy_eV_per_atom": 3.98, "band_gap_eV": 0.0, "states_at_fermi_level_per_eV_per_atom": 0.57, "unenhanced_sommerfeld_coefficient_mJ_per_K2_per_mol_of_atoms": 1.35, "density_g_per_cm3": 4.35, "volume_Å3_per_atom": 16.45, "magnetic_order": "antiferromagnetic", "kind_of_order_is_decided_in_this_method": true, "net_moment_μB_per_formula_unit": 0.0, "dimensions_of_bonding": 3, "is_polar": false, "nearest_neighbours_Å": {"Cr–S": 2.41}, "neighbours": {"Cr1": "4 S at 2.41 Å and 8 Cr at 2.80 Å", "Cr2": "5 S (1 at 2.43, 2 at 2.47 and 2 at 2.51 Å) and 6 Cr (2 at 2.80, 2 at 3.07 and 2 at 3.09 Å)", "S": "6 Cr at 2.41 to 2.51 Å"}, "lowest_mixture_of_other_formulas": [{"formula": "Cr5S6", "space_group": "P-31c", "share_of_atoms": 0.815, "formation_energy_eV_per_atom": -0.976, "structure_is_from": "the Materials Project"}, {"formula": "Cr", "share_of_atoms": 0.185}], "energy_above_that_mixture_meV_per_atom": 65}, "notes_on_the_results": {"notes": ["Through its 4 S, Cr1 shares edges with 8 Cr, and corners with 4 Cr (Cr–S–Cr 132°). Through its 5 S, Cr2 shares edges with 8 Cr, and corners with 9 Cr (Cr–S–Cr 132 to 139°)."]}, "run_times": {"relaxation_and_ground_state": ["The learned potential PET-OMat, first guess at the structure, which DFT may not use (9 atoms): 11 s on 4 vCPUs (AMD EPYC).", "r²SCAN single point, 4 runs (9 atoms, spin-polarised): from 9 s (81 k-points) to 18 s (375 k-points, light settings) on 4 vCPUs (AMD EPYC), summing to 60 s.", "r²SCAN single point, 16 runs (spin-polarised): from 5 s (9 atoms, 384 k-points, light settings) to 30 s (18 atoms, 192 k-points, light settings) on 16 vCPUs (AMD EPYC), summing to 3.2 min.", "r²SCAN relaxation, 7 runs (spin-polarised): from 10 s (9 atoms, 648 k-points, 5 steps) to 91 s (18 atoms, 144 k-points, 10 steps) on 16 vCPUs (AMD EPYC), summing to 4.0 min.", "r²SCAN single point, 2 runs (9 atoms, spin-polarised, light settings): 48 s (375 k-points) and 54 s (384 k-points) on 4 vCPUs (AMD EPYC).", "r²SCAN single point with band energies (18 atoms, 288 k-points, bands at 118 k-points, spin-polarised): 34 s on 16 vCPUs (Intel Xeon).", "Together these used 2.3 vCPU-hours."]}}